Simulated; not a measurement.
{"formula": "CaNiZn2", "space_group": "Cmcm", "property": "electric field gradients and quadrupole couplings", "method": {"name": "r²SCAN", "program": "our DFT code", "known_error": "In our tests on 74 crystals, 83 quadrupole couplings of various elements lay typically 10% from the measured ones, and within 25% four times in five, though small ones can be far off."}, "notes": ["The gradients are for atoms at rest. Vzz is the tensor's principal value of largest size. A coupling is the size of eQVzz/h, for the isotope's tabulated quadrupole moment Q (Stone, IAEA, INDC(NDS)-0833, 2021).", "The gradient at Ni is less sure than the known error says. In our repeats of gradients over 0.3 × 10²¹ V/m² that passed our other checks, our DFT code's and VASP's sizes differed by over a quarter at 17 of 48 sites of Ni and 12 of 44 of Ir, against 4% of all others."], "caution": "Some of these results are doubtful; see the notes after them.", "structure": {"cell": {"a": 3.949, "b": 10.183, "c": 7.14}, "sites": [["Ca", "4c", 0, 0.051, 0.25], ["Ni", "4c", 0, 0.7717, 0.25], ["Zn", "8f", 0, 0.3281, 0.0629]], "relaxed_in": "r²SCAN", "starting_structure": "a calculated one from the Alexandria database"}, "values": {"sites": {"Ca": {"Vzz_1e21_V_per_m2": 2.64, "asymmetry": 0.88, "isotope": "43Ca", "quadrupole_coupling_size_MHz": 2.61, "highest_NQR_line_MHz": 0.512}, "Ni": {"Vzz_1e21_V_per_m2": 2.0, "asymmetry": 0.11, "isotope": "61Ni", "quadrupole_coupling_size_MHz": 7.82, "highest_NQR_line_MHz": 3.92}, "Zn": {"Vzz_1e21_V_per_m2": 4.95, "asymmetry": 0.57, "Vzz_axis": "at 70° to its shortest bond (to Ni)", "isotope": "67Zn", "quadrupole_coupling_size_MHz": 14.6, "highest_NQR_line_MHz": 4.15}}}, "ground_state": {"method": "r²SCAN", "program": "our DFT code", "energy_above_hull_meV_per_atom": 23, "magnetic_order": "none"}, "notes_on_the_results": {"notes": ["At Ca and Ni, a coarser mesh of k-points may change the gradient by up to a quarter, or by 0.04 × 10²¹ V/m² where it is small.", "Where the asymmetry is near 1, Vzz's sign and axis say little."]}, "run_times": {"this_property": ["Our DFT code, r²SCAN single point with electric field gradients, 2 runs (8 atoms): 15 s (1,344 k-points) and 23 s (2,688 k-points) on 16 vCPUs."]}}